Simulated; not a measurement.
{"material": "amorphous Hf₆₃Si₂₇Ta₁₀ oxide", "nominal_atomic_percent": {"Hf": 20.66, "O": 67.21, "Si": 8.85, "Ta": 3.28}, "how_its_cells_were_made": "The learned potential PET-MAD-S 1.6 cooled 6 melts of about 100 atoms (starting temperature 4200 to 4400 K) at 93 to 97 K/ps, with its pressure corrected to DFT's, to 45% of their starting temperature, and then to 300 K in a few ps. VASP, in r²SCAN+rVV10 without spin, then relaxed each glass's atoms and volume at 0 K. Springs kept the hot anions from pairing. So fast a quench leaves more disorder than a real glass has, and the composition may really crystallise or unmix.", "cell": "Number 4 of 6. One cell's values scatter about the glass's.", "atoms_in_the_cell": {"Hf": 21, "O": 68, "Si": 8, "Ta": 4}, "structure": {"method": "A learned potential's quench, last relaxed in r²SCAN+rVV10 by our DFT code.", "cubic_cell_side_angstrom": 10.759, "positions_angstrom": {"Hf": [[4.51, 8.97, 0.05], [3.42, 8.63, 3.74], [1.96, 2.76, 6.48], [5.03, 4.09, 6.87], [6.72, 4.18, 3.93], [10.42, 6.71, 6.22], [3.27, 3.43, 9.77], [5.61, 7.24, 5.84], [6.89, 9.56, 2.88], [5.64, 1.57, 1.48], [2.99, 6.89, 8.27], [0.81, 5.24, 10.5], [10.65, 9.06, 9.32], [0.27, 4.7, 3.26], [8.72, 10.02, 6.41], [10.51, 2.07, 9.46], [1.9, 1.11, 3.16], [10.26, 8.52, 3.44], [9.47, 3.28, 6.34], [1.57, 7.89, 1.23], [4.65, 1.17, 4.67]], "O": [[2.18, 5.18, 8.9], [8.38, 3.51, 4.72], [3.56, 8.15, 1.76], [3.5, 2.99, 7.75], [8.81, 2.35, 8.27], [3.01, 1.44, 9.92], [4.17, 10.08, 8.8], [6.9, 1.16, 9.84], [9.27, 2.09, 0.28], [1.75, 8.63, 8.04], [7.34, 5.89, 8.75], [6.31, 5.37, 5.55], [5.49, 2.89, 5.13], [3.44, 10.58, 3.41], [2.57, 9.33, 5.49], [0.94, 7.29, 10.08], [4.72, 0.13, 6.43], [10.71, 8.92, 1.46], [2.24, 5.35, 3.55], [8.96, 9.92, 10.03], [8.68, 6.95, 10.72], [8.55, 10.2, 4.04], [4.54, 3.11, 0.64], [6.1, 0.62, 3.37], [1.92, 0.79, 7.19], [6.16, 8.28, 1.39], [4.48, 6.05, 7.15], [3.23, 4.31, 5.67], [1.11, 3.22, 10.26], [9.76, 8.47, 5.51], [0.4, 3.61, 5.14], [6.43, 2.87, 7.64], [1.67, 6.35, 6.15], [7.01, 8.57, 6.67], [9.64, 7.39, 8.27], [0.67, 0.27, 9.72], [6.42, 9.41, 9.66], [8.39, 8.13, 2.62], [7.48, 5.69, 2.84], [9.84, 5.0, 9.5], [7.32, 10.72, 1.21], [9.68, 4.11, 1.91], [7.22, 3.63, 10.02], [4.03, 7.34, 9.78], [9.46, 1.13, 5.61], [4.71, 0.03, 0.84], [1.5, 8.12, 3.33], [2.7, 1.73, 4.95], [1.66, 3.13, 2.68], [10.33, 6.41, 4.19], [4.47, 8.43, 7.08], [0.66, 6.03, 1.61], [6.21, 5.78, 0.38], [10.1, 10.0, 7.69], [0.29, 10.68, 3.84], [0.35, 2.87, 7.65], [4.07, 2.15, 2.79], [2.79, 4.84, 0.64], [7.28, 2.85, 2.09], [9.54, 1.73, 2.87], [9.35, 5.2, 6.73], [4.88, 4.74, 3.02], [7.25, 0.21, 7.4], [3.86, 6.85, 4.76], [4.97, 4.55, 9.08], [2.42, 9.49, 10.68], [5.59, 8.62, 4.18], [1.63, 0.75, 1.31]], "Si": [[2.09, 0.34, 10.6], [7.31, 2.45, 8.9], [7.51, 10.47, 10.37], [8.87, 6.26, 9.21], [6.37, 4.98, 9.75], [9.62, 0.7, 4.05], [8.88, 2.72, 1.71], [2.73, 5.72, 5.05]], "Ta": [[5.8, 9.81, 7.75], [3.45, 3.96, 2.2], [2.85, 9.99, 7.17], [7.42, 6.84, 1.4]]}}, "density": {"method": "The volume that VASP's r²SCAN+rVV10 gave after the learned potential's quench.", "known_error": "It was 4% from the measured density (root mean square) in 45 oxide glasses and dense films.", "g_per_cm3": 7.71}, "thermal_conductivity": {"method": "Calculated by the harmonic theory of Allen and Feldman, in r²SCAN+rVV10 without spin, by our plane-wave PAW DFT code. That relaxed the cell's atoms again at its volume, to 0.003 eV/Å, and found its force constants by perturbation theory, at 500 eV and Γ. They were interpolated to 4×4×4 wavevectors, with the long-ranged forces of the Born charges. A mode's diffusivity sums its couplings to the others by the heat flux, and we gave that sum's delta function a Gaussian's standard deviation of 1.2 meV, which is four spacings of the lower half of the modes. The modes have Bose–Einstein statistics, and the structure is frozen at every temperature. Anharmonicity, the long free paths of sound waves, any electrons' heat and a film's interfaces are left out.", "known_error": "It usually reads low, and it failed its check on films. For about 55 bulk oxide glasses at room temperature, it gave a median 0.8 of the measured value, and 0.65 to 1.1 for eight in ten. About a quarter of those were measured as diffusivities, which we multiplied by our own heat capacities. For 19 oxide and nitride films the median was 0.8 too, but that range was 0.5 to 1.6, and it predicted the changes between one laboratory's films no better than assuming none. In–Zn and In–Ga–Zn oxides read 0.45 to 0.75, and no oxide of Hf or Zr could be checked. Other temperatures are nearly unchecked, and the cold values can be much lower still, as Si₃N₄'s was at 100 K.", "at_300_k_w_per_m_k": 0.707, "along_x_y_and_z_at_300_k_w_per_m_k": [0.653, 0.732, 0.736], "by_temperature_w_per_m_k": {"100 K": 0.352, "150 K": 0.481, "200 K": 0.58, "250 K": 0.653, "300 K": 0.707, "400 K": 0.778, "500 K": 0.819, "600 K": 0.844}}, "dielectric_response": {"method": "Perturbation theory in r²SCAN+rVV10 by our DFT code, on a shifted 2×2×2 mesh, with the ions' part from the harmonic modes at Γ. One soft mode can dominate that part in a cell.", "known_error": "These weren't themselves checked against measurements. In 356 oxide cells both constants were a median 2% above those of a method in VASP, whose static constant erred by about 25% against measured oxides. That one was 1.6 to 1.8 times too high for five of nine films with much La or Zr, and only 0.4 to 0.6 of the four highest measured constants, those of Nb₂O₅, SrTa₂O₆, LaLuO₃ and a bismuth borate.", "electronic_dielectric_constant": 3.92, "static_dielectric_constant": 15.0, "mean_born_charges_e": {"Hf": 5.06, "O": -2.31, "Si": 3.68, "Ta": 5.28}}, "run_times": ["r²SCAN+rVV10 relaxation, perturbation theory with a field and Allen–Feldman sums in our DFT code (101 atoms): 1,145 s on 16 vCPUs (Intel Xeon)."]}